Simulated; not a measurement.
{"formula": "VCr3", "space_group": "Immm", "property": "magnetic ground state among collinear orders", "method": {"name": "r²SCAN", "program": "dft", "known_error": "On metals of V to Ni other than oxides and halides in our tests, it told rightly whether a magnet has a net moment or is an antiferromagnet in 82 of 96, made strong magnets' net moments 14% too large on average, and gave moments to 13 of 22 that have no magnetic order. Its competing phases and elements may have used one too. Put on one zero, their energies agreed within 0.13 meV per atom in nine of ten, but about one magnetic run in fifty ended in another state."}, "notes": ["The moments are spins alone, and a site's is that within a sphere whose radius is about 0.4 of its atom's shortest bond.", "A label such as Cr1 counts that element's sites, in the structure's order.", "r²SCAN puts the magnetic metals Cr, Fe and Co too low in energy beside many of their compounds, so one that has been made can seem unstable, most of all where that element is among its competing phases.", "r²SCAN can give a metal moments that are too large, or that the real one lacks, and can choose the wrong order."], "caution": "Some of these results are doubtful; see the notes after them.", "values": {"magnetic_order": "antiferromagnetic", "kind_of_order_is_decided_in_this_method": true, "net_moment_μB_per_formula_unit": 0.0, "site_moments_μB": {"V": [1.38, -1.38], "Cr1": [2.13, -2.13], "Cr2": [2.3, -2.3]}, "list_of_orders": [{"order": "the ground state's order (spins opposed in all of the Cr1–V pairs at 2.55 Å and all of the Cr2–Cr2 pairs at 2.55 Å)", "energy_meV_per_magnetic_atom": -181}, {"order": "spins opposed in all of the Cr1–V pairs at 2.55 Å and none of the Cr2–Cr2 pairs at 2.55 Å (0.3 μB on V and 0.2 to 0.8 μB on Cr)", "energy_meV_per_magnetic_atom": 0}]}, "structure": {"cell": {"a": 2.922, "b": 4.181, "c": 8.451}, "sites": [["V", "2a", 0, 0, 0], ["Cr", "2c", 0.5, 0.5, 0], ["Cr", "4j", 0.5, 0, 0.2515]], "relaxed_in": "r²SCAN", "starting_structure": "a calculated one from the Open Quantum Materials Database"}, "ground_state": {"method": "r²SCAN", "program": "dft", "energy_above_hull_meV_per_atom": 31}, "notes_on_the_results": {"notes": ["By their coarse meshes of k-points, the list's energies can be several meV off.", "Spins are opposed in all of the Cr1–V pairs at 2.55 Å and in all of the Cr2–Cr2 pairs at 2.55 Å. The spins form alternating (012) layers, 1.5 Å apart.", "This is the lowest state found from 25 collinear starts. The list's distances and energies, per V or Cr atom, are from rougher runs with fewer k-points, on one structure close to the final one. With the two compared states relaxed and with the full k-points, this state lies 97 meV per V or Cr atom below the state without moments."]}}